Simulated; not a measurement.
{"formula": "Ba3Au2Al4", "space_group": "C2/m", "property": "Bader charges", "method": {"name": "r²SCAN, with Bader's analysis of the density", "program": "our DFT code", "known_error": "In our tests on over 100 crystals, our DFT code's and VASP's mean charges of an element differed by 0.01 e in the median, and by about 0.3 e at most, in perchlorates, where our DFT code's match a calculation with all the electrons."}, "notes": ["Sites are numbered by element in the order of the structure's list, and are given only where an element's atoms differ by 0.05 e or more.", "A Bader charge is not an oxidation state: in a salt it's usually smaller, and in an alloy it also counts how the atoms share the space.", "Our own script averages the atoms' charges, and gives any maximum of the density on a bond between two like atoms of a non-metal or metalloid to those atoms.", "Electrons between the atoms, as in an electride, count as an atom's unless the density has a maximum there.", "The values leave out spin–orbit coupling."], "structure": {"cell": {"a": 12.588, "b": 4.492, "c": 9.689, "beta": 108.82}, "sites": [["Ba", "2a", 0, 0, 0], ["Ba", "4i", 0.4128, 0, 0.3147], ["Au", "4i", 0.3125, 0, 0.696], ["Al", "4i", 0.1693, 0, 0.4306], ["Al", "4i", 0.2687, 0, 0.9361]], "relaxed_in": "r²SCAN", "starting_structure": "a calculated one from the Alexandria database"}, "values": {"mean_charges_e": {"Ba": 1.17, "Au": -2.47, "Al": 0.36}, "charges_of_unlike_sites_e": {"Ba1": 1.21, "Ba2": 1.15, "Al1": 0.85, "Al2": -0.13}, "mean_basin_volumes_Å3": {"Ba": 29.9, "Au": 39.6, "Al": 22.6}}, "ground_state": {"method": "r²SCAN", "program": "our DFT code", "energy_above_hull_meV_per_atom": 80, "magnetic_order": "none"}, "run_times": {"this_property": ["Our DFT code, r²SCAN single point with Bader charges (9 atoms, 400 k-points): 9 s on 16 vCPUs (AMD EPYC)."]}}